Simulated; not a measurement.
{"formula": "ZnS", "space_group": "P3m1", "property": "point defect", "of": {"defect": "interstitial S"}, "method": {"name": "r²SCAN supercell at one k-point, searched from several starting structures in PBEsol, corrected for its size, and set against HSE06's band edges", "program": "VASP 6.6.1, with our DFT code for the band edges and the permittivity, and pydefect 0.10.1 for the correction"}, "notes": ["Charges from +2 to −2 were calculated, in a supercell of 112 atoms whose images lie 10.1 Å apart. There, at one mean-value k-point, away from Γ, VASP relaxed 20 defect structures with PBEsol, and then, with r²SCAN, the best at each charge that the defect held. A relaxation stops, often at its first step in the second functional, once it is predicted to gain under 4 meV more in the first or 8 meV in the second, and that gain is counted. One that runs out of steps may have up to 50 meV left. The size correction (after Kumagai and Oba) uses a static permittivity of 8.5 to 8.6 by axis.", "The remaining notes are on the crystal's structure and ground state.", "The gap in r²SCAN is typically 20 to 30% too narrow, by our tests."], "caution": "Some of these results are doubtful; see the notes after them.", "structure": {"cell": {"a": 3.81, "c": 24.91}, "sites": [["Zn", "1a", 0, 0, 0], ["Zn", "1a", 0, 0, 0.2504], ["Zn", "1a", 0, 0, 0.6253], ["Zn", "1b", "1/3", "2/3", 0.1251], ["Zn", "1b", "1/3", "2/3", 0.3755], ["Zn", "1b", "1/3", "2/3", 0.7502], ["Zn", "1c", "2/3", "1/3", 0.5004], ["Zn", "1c", "2/3", "1/3", 0.8751], ["S", "1a", 0, 0, 0.0937], ["S", "1a", 0, 0, 0.3442], ["S", "1a", 0, 0, 0.719], ["S", "1b", "1/3", "2/3", 0.2189], ["S", "1b", "1/3", "2/3", 0.4691], ["S", "1b", "1/3", "2/3", 0.8439], ["S", "1c", "2/3", "1/3", 0.594], ["S", "1c", "2/3", "1/3", 0.9688]], "relaxed_in": "r²SCAN", "starting_structure": "a calculated one from the Materials Project"}, "values": {"host_band_gap_eV": 3.38, "stable_charges": [2, 1, 0, -2], "transition_levels": [{"charges": "+2/+1", "above_valence_band_eV": 0.17, "below_conduction_band_eV": 3.21}, {"charges": "+1/0", "above_valence_band_eV": 0.69, "below_conduction_band_eV": 2.69}, {"charges": "0/-2", "above_valence_band_eV": 3.06, "below_conduction_band_eV": 0.32}], "formation_energy_with_fermi_level_at_valence_band_top_eV": {"+2": 1.38, "+1": 1.56, "0": 2.25, "-1": 5.77, "-2": 8.38}, "formation_energy_with_fermi_level_in_mid_gap_eV": 2.25, "growth_for_these_energies": {"favours_the_defect": "most", "chemical_potentials_from_elements_at_0_K_eV": {"S": 0.0}, "in_equilibrium_with": ["elemental S"]}, "opposite_growth": {"chemical_potentials_from_elements_at_0_K_eV": {"S": -1.96}, "in_equilibrium_with": ["elemental Zn"], "adds_to_formation_energy_eV": 1.96}, "unpaired_electrons": {"+2": 0, "+1": 1, "0": 0, "-2": 0}, "capture_of_a_carrier": {"charge_before": -2, "captures": "hole", "zero_phonon_line_eV": 2.61, "relaxation_energy_eV": 0.99, "mean_phonon_energy_meV": 22, "huang_rhys_factor": 44.7, "classical_barrier_to_nonradiative_capture_eV": 0.67, "emission_peak_if_radiative_eV": 1.62, "emission_width_at_300_K_eV": 0.55}}, "ground_state": {"method": "r²SCAN", "program": "our DFT code", "energy_above_hull_meV_per_atom": 0, "magnetic_order": "none"}, "notes_on_the_results": {"notes": ["Aligned by the mean electrostatic potential, HSE06's valence-band top lies 0.46 eV below r²SCAN's, and its conduction-band bottom 0.20 eV above r²SCAN's, whose gap is 2.72 eV with the supercell's settings. Unless it is said below, a deep level stays put while those edges move, so its depth changes by that edge's shift.", "The level (0/−2) takes more than one electron at once (negative U), and there the charge −1 lies 0.45 eV higher.", "At a charge of −2, it has 6 Zn at 2.32 to 2.76 Å. At a charge of 0, it has 1 S at 2.03 Å and 2 Zn at 2.26 to 2.31 Å, and one S atom has moved 1.1 Å away from it. At a charge of +1, with one unpaired electron and 67% of the atoms' spin on two S, it has 1 S at 1.97 Å and 1 Zn at 2.32 Å, and one S atom has moved 1.1 Å away from it. At a charge of +2, it has 2 S at 2.06 to 2.12 Å and 1 Zn at 2.32 Å, and one Zn atom has moved 1.2 Å away from it.", "At a charge of −2 the defect can capture a hole from the valence-band top, which frees 2.61 eV. The atoms then move, by 10.7 amu^½ Å in mass-weighted distance, and give 0.99 eV to phonons, so the emission peaks at 1.62 eV. Of that relaxation, 0.06 eV is the correction for the cell's size, mostly for the ions' polarisation beyond it. The motion and its forces are only those within the cell. By the forces that set off that motion, the phonons' mean energy is 22 meV, and so the Huang–Rhys factor is 45. That makes the band 0.35 eV wide at half its height in the cold, and 0.55 eV at 300 K. The two states' parabolas cross 0.67 eV up, which is the classical barrier to capture without light. Any error in HSE06's gap passes into these energies. This capture is at the level (−1/−2), 2.61 eV above the valence-band top and 0.77 eV below the conduction-band bottom. That isn't among the levels above, since the state at a charge of −1 misses being stable by 0.45 eV where it comes nearest. In that state, with one unpaired electron and 77% of the atoms' spin on two S, it has 3 Zn at 2.21 to 2.56 Å and 1 S at 2.58 Å, and one S atom has moved 1.2 Å away from it. Stiff modes rule the phonons' mean energy, so the Huang–Rhys factor is a lower bound. In our tests in GaN, this method's emission peaks were 0.15 to 0.9 eV too low.", "That near the valence-band top, and at so high a charge, (+2/+1) may not lie in the gap at all, given the error of the correction for the cell's size.", "The level (+2/+1) lies inside r²SCAN's own valence band, and would leave the gap if it moved with that edge to HSE06's. Each charge's spin was chosen at a k-point that splits degenerate levels, and in PBEsol unless another came close there, so a higher one may be the true one. Only its likeliest places were calculated, so a lower one may have been missed. Only the nearest neighbours are listed, so longer bonds may be left out. HSE06 often makes so wide a gap too narrow, by a few tenths of an eV or, in the widest, by over 2 eV, so levels may lie further from one edge or both than is given, and one just inside the true gap may be missed. The edges' error also passes into the formation energies of charged states, and of those with a shallow or localised carrier.", "Another form of this crystal is 1 meV per atom lower, so this one may be unstable to a distortion that this supercell can't hold."], "on_the_method": {"known_error": "This sort of defect wasn't checked systematically, but donors' levels deeper than 0.1 eV were 0.4 eV from measured ones on average, and anion vacancies' 0.6 eV; formation energies were 0.5 eV off for Schottky and Frenkel pairs, nearly all in halides, and a like calculation of neutral oxygen vacancies was 0.8 eV off."}}, "run_times": {"this_property": ["Our DFT code, r²SCAN single point (16 atoms, 36 k-points): 10 s on 4 vCPUs (AMD EPYC).", "Our DFT code, HSE06 single point (16 atoms, 36 k-points): 42 s on 16 vCPUs (AMD EPYC).", "Our DFT code, r²SCAN single point with band energies (16 atoms, 144 k-points, bands at 4 k-points): 22 s on 4 vCPUs (AMD EPYC).", "Our DFT code, r²SCAN DFPT Γ-point phonons, permittivity and Born charges with their ground state (16 atoms, 98 k-points, further k-points of its own for the field's response): 89 s on 16 vCPUs (AMD EPYC).", "pydefect, finite-size charge corrections, 31 runs: 2 to 16 s each on 4 vCPUs (AMD EPYC), summing to 2.0 min.", "Its runs, timed or not, include those on the perfect crystal, and any on an element, but not those behind its hull of competing phases."]}}